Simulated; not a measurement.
{"formula": "Rb2Cu3NpF12", "space_group": "C2", "property": "relaxed structure and formation energy", "method": {"name": "r²SCAN+rVV10", "program": "dft", "known_error": "On compounds of Pa to Cm in our tests, with or without rVV10, it missed over 50 measured formation enthalpies by 0.07 to 0.08 eV per atom and 147 volumes by 2.2% on average."}, "notes": ["A learned potential took the relaxation's first steps, and DFT finished it. No distortion of lower symmetry was looked for, except any that an order of spins or orbitals brings, so the crystal may be unstable against one.", "The values with spin–orbit coupling rest on a further run, with no atom moved and the spins started along c. All the others leave it out. With Pa to Cm we haven't tested the coupling's effect on the formation energy against measurement, and it can differ much between functionals and between programs.", "The hull is built from a list of measured and predicted phases of these elements, in the same method. Most of those were relaxed by a learned potential and then loosely by DFT, which in a few left the potential's cell as it was.", "In our tests the cohesive energies of 22 transition metals missed by 0.4 eV per atom on average, and a compound carries its elements' errors in proportion.", "In our tests the cohesive energies of Th to Cm missed by up to 1 eV per atom.", "A label such as Cu1 counts that element's sites, in the structure's order.", "The formation energy is relative to bcc Rb, fcc Cu, α-Np and F₂ molecules.", "Our list of phases has no other structure of this formula, so none was compared.", "A partly filled 5f shell has several states in r²SCAN, and a calculation can end in one that is up to 0.1 eV per atom above the lowest, with another gap and another ranking of the magnetic orders. An order of the 5f electrons can distort a crystal far more here than it really does: in our tests it strained a cubic one by 3.5%.", "The moments on neptunium are the spins alone, without the orbital moment, which opposes the spin and is usually as large or larger. The real moments on neptunium, and their order, may be quite different, or they may vanish.", "Neptunium has no stable isotope, so this crystal is radioactive.", "Its gap is called direct or indirect in the zone of the magnetic cell, which is twice as large as the crystal's primitive cell and folds its bands. r²SCAN puts the filled 5f levels of neptunium too high and the empty ones too low, so the real gap may be much wider than r²SCAN's, as it was by 1.5 to 2 eV in our tests of three dioxides.", "With spin–orbit coupling a gap in r²SCAN+rVV10 is usually too narrow, so it needn't be nearer the real one than the gap without.", "r²SCAN+rVV10 can choose the wrong magnetic order, or give one to a crystal that really has none."], "caution": "Some of these results are doubtful; see the notes after them.", "values": {"formation_energy_eV_per_atom": -2.704, "energy_above_hull_meV_per_atom": 71, "cohesive_energy_eV_per_atom": 4.35, "band_gap_eV": 0.85, "gap_is_direct": true, "least_direct_gap_eV": 0.85, "density_g_per_cm3": 4.93, "volume_Å3_per_atom": 15.48, "magnetic_order": "antiferromagnetic", "kind_of_order_is_decided_in_this_method": false, "net_moment_μB_per_formula_unit": 0.0, "formation_energy_with_spin_orbit_eV_per_atom": -2.703, "band_gap_with_spin_orbit_eV": 0.65, "dimensions_of_bonding": 3, "is_polar": true, "nearest_neighbours_Å": {"Cu–F": 1.87, "Np–F": 2.2, "Rb–F": 2.92}, "neighbours": {"Rb": "11 F at 2.92 to 3.39 Å [3 more F at 3.74 to 3.83 Å]", "Cu1 and Cu2": "6 F (4 at 1.87 to 1.90 and 2 at 2.27 to 2.32 Å)", "Np": "6 F at 2.20 Å", "F1": "2 Cu at 1.90 Å (134° apart) and 1 Rb at 3.12 Å", "F2 and F6": "2 Cu at 1.87 to 1.89 Å (141 to 144° apart) and 2 Rb at 3.04 to 3.39 Å", "F3 and F5": "1 Np at 2.20 Å, 1 Cu at 2.31 to 2.32 Å and 2 Rb at 2.94 to 3.26 Å", "F4": "1 Np at 2.20 Å, 1 Cu at 2.27 Å and 2 Rb at 2.92 and 3.32 Å"}, "shortest_distances_of_other_pairs_Å": {"Cu–Cu": 3.49, "Cu–Np": 3.75, "Rb–Cu": 3.95}, "lowest_mixture_of_other_formulas": [{"formula": "RbCuF3", "space_group": "I4/mcm", "share_of_atoms": 0.463, "formation_energy_eV_per_atom": -2.422, "structure_is_from": "the Materials Project"}, {"formula": "RbNp3F13", "space_group": "Pmc2_1", "share_of_atoms": 0.315, "formation_energy_eV_per_atom": -3.943, "structure_is_by_analogy": true}, {"formula": "CuF2", "space_group": "P2_1/c", "share_of_atoms": 0.222, "formation_energy_eV_per_atom": -1.855, "structure_is_from": "the Materials Project"}], "energy_above_that_mixture_meV_per_atom": 71}, "structure": {"cell": {"a": 12.186, "b": 7.099, "c": 7.637, "beta": 122.48}, "sites": [["Rb", "4c", 0.1097, 0, 0.3253], ["Cu", "2a", 0, 0.5283, 0], ["Cu", "4c", 0.2443, 0.2832, 0.9877], ["Np", "2b", 0, 0.5353, 0.5], ["F", "4c", 0.0725, 0.3382, 0.9175], ["F", "4c", 0.0959, 0.7242, 0.9799], ["F", "4c", 0.1145, 0.5689, 0.3568], ["F", "4c", 0.1256, 0.7788, 0.6605], ["F", "4c", 0.1367, 0.2979, 0.6309], ["F", "4c", 0.2135, 0.0342, 0.0361]], "relaxed_in": "r²SCAN+rVV10", "before_relaxation": {"source": "a calculated one from the Alexandria database", "space_group": "R-3m", "cell": {"a": 7.274, "c": 21.51}, "sites": [["Rb", "6c", 0, 0, 0.4126], ["Cu", "9d", 0.5, 0, 0.5], ["Np", "3a", 0, 0, 0], ["F", "18h", 0.1331, 0.8669, 0.1798], ["F", "18h", 0.1409, 0.8591, 0.9463]]}}, "notes_on_the_results": {"notes": ["The crystal's relaxation began in space group R-3m with 18 atoms in the primitive cell, and didn't keep that symmetry.", "Through its 6 F, each Cu shares corners with 4 Cu (Cu–F–Cu 134 to 144°) and 2 Np. Through its 6 F, Np shares corners with 6 Cu. That count leaves out Rb.", "The magnetic order is undecided, since the states that were compared may fill their orbitals differently.", "An earlier run with moments ended about 48 meV per atom below the ground state that is given, in a state of the electrons that the final runs didn't find again. So the crystal's energy is probably too high by about that, and the differences between its magnetic orders are in doubt.", "Its band edges weren't searched for again with spin–orbit coupling, so its gap with that may be too wide.", "A run with spin–orbit coupling can settle in several states, so it was started both afresh and from the saved density of a run without the coupling. The start from the density gives the values with the coupling, since it ended 143 meV per Np atom below the fresh start, which had a gap of 0.54 eV. These starts can't rule out a still lower state. Each run that read the density was on the DFT code, and its time includes a repeat of the run that saved it."]}, "run_times": {"relaxation_and_ground_state": ["The learned potential PET-OMat, first guess at the structure, which DFT may not use (18 atoms): 14 s on 4 vCPUs (AMD EPYC).", "r²SCAN+rVV10 single point, 6 runs (18 atoms): from 36 s (4×4×4 k-mesh, light settings) to 2.0 min (25 k-points, spin-polarised) on 4 vCPUs (Intel Xeon), summing to 7.0 min.", "r²SCAN+rVV10 single point, 29 runs (spin-polarised): from 20 s (18 atoms, 4×4×4 k-mesh, light settings) to 7.9 min (36 atoms, 100 k-points) on 16 vCPUs, summing to 66 min.", "r²SCAN+rVV10 single point (36 atoms, 100 k-points, spin-polarised): 16 min on 32 vCPUs (AMD EPYC).", "r²SCAN+rVV10 relaxation, 9 runs (spin-polarised): from 64 s (18 atoms, 4×4×4 k-mesh, 2 steps) to 26 min (36 atoms, 36 k-points, 16 steps) on 16 vCPUs, summing to 1.7 h.", "r²SCAN+rVV10 relaxation, 2 runs (36 atoms, spin-polarised): 60 min (36 k-points, 13 steps) and 77 min (100 k-points, 11 steps) on 32 vCPUs.", "r²SCAN+rVV10 relaxation, with its SCF unconverged, 3 runs (36 atoms, spin-polarised): from 11 min (36 k-points) to 74 min (36 k-points, 24 steps) on 16 vCPUs, summing to 96 min.", "r²SCAN+rVV10 relaxation, unconverged (36 atoms, 36 k-points, spin-polarised, 30 steps): 2.0 h on 32 vCPUs (Intel Xeon).", "r²SCAN+rVV10 relaxation, unconverged (36 atoms, 36 k-points, spin-polarised, 30 steps): 1.7 h on 16 vCPUs (Intel Xeon).", "r²SCAN+rVV10 single point, with its SCF unconverged (36 atoms, 100 k-points, spin-polarised): 22 min on 16 vCPUs (Intel Xeon).", "r²SCAN+rVV10 single point with band energies, 3 runs (36 atoms, spin-polarised): from 2.1 min (24 k-points, bands at 12 k-points) to 12 min (100 k-points, bands at 33 k-points) on 16 vCPUs, summing to 20 min.", "r²SCAN+rVV10+SOC single point with band energies, 2 runs (36 atoms, 24 k-points, bands at 12 k-points): 30 to 60 min each on 16 vCPUs (Intel Xeon).", "Together these used 277 vCPU-hours."]}}